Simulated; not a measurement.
{"formula": "Ba2CaGa2", "space_group": "R-3m", "property": "optical response and colour of a metal", "method": {"name": "r²SCAN", "program": "dft", "known_error": "In our tests on 21 metals, its reflectance near 633 nm missed the measured one by 4 percentage points in the median, but by 19 to 28 in copper, TiN and AuAl₂, and in an earlier test by 38 in VN."}, "notes": ["The spectrum is that of independent particles, without local fields or spin–orbit coupling. The free electrons' damping isn't calculated, but taken as 0.1 eV. The transitions between bands are smeared by 0.1 eV, and their lifetimes, which would smooth peaks and dips, are left out.", "A reflectance is a flat surface's at normal incidence, and the colour is that of its mirror reflection in daylight. They and ε are means over polarisations. The film is free-standing and has that mean ε, and the sunlight is AM1.5G. The sphere is far smaller than the wavelength, and a value for a range is a mean over photon energy. The dip is the lowest clear local minimum from 390 to 750 nm, and its place is only rough.", "The lowest plasmon is taken as the first energy at which ε₁ rises through zero with an ε₂ under 2, or under 5 if that zero is sharp. The strongest peak of energy loss can lie far higher. Over 8 eV ε₁ often grazes zero, so the plasmon can be many eV wide, and another zero could have counted. Its energy hasn't been tested against measurement."], "values": {"unscreened_plasma_energy_of_free_electrons_eV": 2.26, "least_unscreened_plasma_energy_over_polarisations_eV": 1.93, "polarisation_of_plasmon_and_onset": "along c", "lowest_plasmon_eV": 9.66, "interband_onset_eV": null, "reflectance_percent": {"450 nm": 51, "550 nm": 51, "633 nm": 44, "650 nm": 45}, "permittivity_at_633_nm": {"ε1": 4.2, "ε2": 14}, "dip_in_reflectance": {"wavelength_nm": 630, "reflectance_percent": 44}, "interband_ε2": {"0.5 eV": 24, "0.75 eV": 19, "1 eV": 18, "1.25 eV": 19, "1.5 eV": 22, "2 eV": 14, "3 eV": 11, "5 eV": 3.0}, "colour_CIELAB": {"L*": 76, "a*": -5, "b*": -1, "C*": 6}, "sunlight_absorbed_by_an_opaque_piece_percent": 51, "daylight_through_a_10_nm_film_percent": 26, "width_of_hyperbolic_range_eV": 0.0, "absorption_of_a_small_sphere_in_water_um2_per_um3": {"400 to 700 nm": 18, "700 to 1350 nm": 5.8}, "mean_interband_ε2_from_800_to_2500_nm": 20}, "structure": {"cell": {"a": 5.769, "c": 17.786}, "sites": [["Ba", "6c", 0, 0, 0.2317], ["Ca", "3a", 0, 0, 0], ["Ga", "6c", 0, 0, 0.4295]], "relaxed_in": "r²SCAN", "starting_structure": "a calculated one from the Alexandria database"}, "ground_state": {"method": "r²SCAN", "program": "dft", "energy_above_hull_meV_per_atom": 49, "magnetic_order": "none"}, "notes_on_the_results": {"notes": ["The free electrons' plasma energy is 2.26 eV (1.9 across c and 2.8 along c). The plasmon is given for light polarised along c, where the crystal conducts best. That polarisation's ε₁ first rises through zero at 0.57 eV, but with an ε₂ of 26 that is too damped to count as a plasmon. The lowest zero that is sharp, or has little loss, is the plasmon at 9.66 eV.", "Up to 8 eV, the mean ε₂ of the transitions between bands has local peaks of 23 at 1.4 eV and 19 at 2.3 eV. For light polarised along c, the ε₂ of the transitions between bands is already over 1 at 0.3 eV, the lowest energy that is looked at, so no onset is given. A clear window, in which it stays under 1 just above the plasmon, is looked for only where the plasmon lies under 5 eV.", "At 633 nm, by axis, ε is 6.4 + 14i across c and −0.32 + 15i along c. Depending on the polarisation, it reflects 42% across c and 49% along c, a contrast of 7 points.", "Between 0.5 and 5 eV, a small sphere of it in water absorbs with its most prominent peak at 4.92 eV, where its cross-section for each volume is 160 μm² per μm³ and ε is −2.7 + 2.7i. The sphere's plasmon needs ε₁ near −3.5 and a small ε₂.", "From 1.43 eV to 1.99 eV, ε₁ is negative for one polarisation and positive for another, and that is the widest of several such stretches. But to count as hyperbolic it has to be larger in size than ε₂ in both, and no such range is 0.05 eV wide. Within that stretch it comes nearest at 1.60 eV, where ε is 4.6 + 18i across c and −4.0 + 19i along c."]}, "run_times": {"this_property": ["r²SCAN single point with independent-particle optics (5 atoms, 432 k-points, 90 bands, k·p interpolation between the k-points): 35 s on 4 vCPUs (AMD EPYC)."]}}